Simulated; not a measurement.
{"formula": "Bi4GeS7", "space_group": "Cm", "property": "surface energy and band edges", "of": {"face": "(2 0 -3)", "terminations": ["1.5 S (out of 2 S), with S at 0.62 Å beneath it as cut", "0.5 S (out of 2 S), with S at 0.68 Å beneath it as cut"]}, "method": {"name": "r²SCAN+rVV10 on a slab", "program": "dft"}, "notes": ["The cut shares one plane's atoms unevenly between the two sides, and a face that ends in a whole plane can have very different values.", "The slab's two sides differ, so its energy and stress are their means, and any pair of numbers is in the order of the terminations.", "The slab is bare and stoichiometric. A learned potential (PET-OMat) chose its cut and starting positions, from which r²SCAN+rVV10 relaxed it, with its middle held.", "The values leave out spin–orbit coupling.", "The remaining notes are on the crystal's structure and ground state.", "The ground state's two gaps alone don't show whether spin–orbit coupling has inverted the bands.", "Without spin–orbit coupling, the gap in r²SCAN+rVV10 of a compound of Pb, Bi or Po can be far wider than the real one, as it is in PbTe and Bi₂Te₃.", "With spin–orbit coupling a gap in r²SCAN+rVV10 is usually too narrow, unless the bands are inverted, so it needn't be nearer the real one than the gap without."], "caution": "Some of these results are doubtful; see the notes after them.", "structure": {"cell": {"a": 12.954, "b": 3.948, "c": 11.982, "beta": 105.05}, "sites": [["Bi", "2a", 0, 0, 0], ["Bi", "2a", 0.1419, 0, 0.426], ["Bi", "2a", 0.3061, 0, 0.1527], ["Bi", "2a", 0.6611, 0, 0.7484], ["Ge", "2a", 0.8962, 0, 0.5712], ["S", "2a", 0.0243, 0, 0.7722], ["S", "2a", 0.2789, 0, 0.6389], ["S", "2a", 0.3456, 0, 0.9436], ["S", "2a", 0.5272, 0, 0.5316], ["S", "2a", 0.662, 0, 0.0276], ["S", "2a", 0.7525, 0, 0.3532], ["S", "2a", 0.9615, 0, 0.2131]], "relaxed_in": "r²SCAN+rVV10", "starting_structure": "a calculated one from the Alexandria database", "slab": {"atoms": 120, "thickness_A": 18.7, "surface_cell": {"a": 7.9, "b": 20.1, "gamma": 84.4}}}, "values": {"mean_surface_energy_J_per_m2": null, "ionisation_energy_eV": null, "electron_affinity_eV": null}, "ground_state": {"method": "r²SCAN+rVV10", "program": "dft", "energy_above_hull_meV_per_atom": 49, "magnetic_order": "none"}, "notes_on_the_results": {"notes": ["More than 3.5 Å below the face, neighbouring atoms move 0.5 Å against each other as the slab relaxes, so it may no longer be a piece of this crystal. So its figures are unreliable, and none is given as a value.", "The cut breaks 8.2 Bi–S (2.68 to 3.00 Å) and 1.3 Ge–S (2.72 Å) bonds per nm², besides 3.8 Bi–S (3.32 to 3.34 Å) contacts, for the two new faces together.", "The remaining notes are on the crystal's structure and ground state.", "The crystal's relaxation moved far from the starting structure.", "The crystal's strongest bonds, judged by their lengths, formed layers before its relaxation, and now form a three-dimensional network."], "on_the_method": {"known_error": "None applies, since it gives no value."}}, "run_times": {"this_property": ["The learned potential PET-OMat, first guess at the structure, which DFT may not use (12 atoms): 14 s on 4 vCPUs (AMD EPYC).", "The learned potential PET-OMat, screening and relaxations of candidate slabs, 6 runs (at most 128 atoms): from 57 s (1 face) to 3.8 min (14 faces) on 16 vCPUs, summing to 10 min.", "r²SCAN+rVV10 single point, 36 runs: from 9 s (24 atoms, 21 k-points) to 6.9 min (120 atoms, 28 k-points, cell with vacuum) on 16 vCPUs (AMD EPYC), summing to 49 min.", "r²SCAN+rVV10 single point, 5 runs (12 atoms): from 15 s (48 k-points) to 18 s (60 k-points) on 4 vCPUs (AMD EPYC), summing to 83 s.", "r²SCAN+rVV10 relaxation in a fixed cell, 6 runs (cell with vacuum): from 64 s (36 atoms, 5 k-points, 14 steps) to 12 min (120 atoms, 6 k-points, 16 steps) on 16 vCPUs (AMD EPYC), summing to 21 min.", "r²SCAN+rVV10 single point with band energies, 3 runs (cell with vacuum): from 1.7 min (60 atoms, 16 k-points, bands at 16 k-points) to 5.0 min (120 atoms, 8 k-points, bands at 11 k-points) on 16 vCPUs (AMD EPYC), summing to 11 min.", "r²SCAN+rVV10 single point with band energies, 2 runs (12 atoms, bands at 1 k-point): 11 s (36 k-points) and 17 s (81 k-points) on 4 vCPUs (AMD EPYC).", "HSE06 single point with band energies (12 atoms, 81 k-points, bands at 6 k-points): 59 s on 16 vCPUs (AMD EPYC).", "HSE06 single point (72 atoms, 4 k-points, cell with vacuum): 7.5 min on 16 vCPUs (AMD EPYC).", "Together these used 26 vCPU-hours.", "These runs were for 10 cuts of its faces together."]}}